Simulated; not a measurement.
{"formula": "Ag2ReBr6", "space_group": "R-3", "property": "magnetic ordering temperature, exchange couplings and magnons", "method": {"name": "r²SCAN+rVV10 fit to collinear orders' energies, with a classical Monte Carlo", "program": "The DFT code and UppASD 6.0.2", "known_error": "On insulators in our tests, it came within a quarter of the measured ordering temperature for 8 of 17, and was mostly too high."}, "notes": ["These values belong to the calculated collinear order, which may well not be the real one, and another order would have others.", "The couplings are from the energies of collinear orders, with the relaxed crystal held. 10 runs were made, in cells of up to 36 atoms. The k-meshes have 12 to 25 points. The order's distortion, which is averaged out of the structure, is left out of these runs too. It lowers the calculated order, so the model can understate that order's stability and its ordering temperature.", "The model leaves out anisotropy, which can hold a collinear order against a small gain.", "The Curie–Weiss temperature is much rougher than an ordering temperature, and can have the wrong sign where couplings compete.", "A coupling's neighbours are the number of such pairs that an atom of its first site has, on average.", "With the same couplings, quantum spins S would have mean-field and Curie–Weiss temperatures (S + 1)/S times as large as these classical ones.", "The values leave out spin–orbit coupling.", "The remaining notes are on the crystal's structure and ground state.", "Without a U, the gap in r²SCAN+rVV10 of a compound with moments on an open d shell can be several times too narrow.", "With spin–orbit coupling a gap in r²SCAN+rVV10 is usually too narrow, so it needn't be nearer the real one than the gap without.", "The magnetic orders were compared without spin–orbit coupling, which is strong on Re, and can change which is lowest.", "r²SCAN+rVV10 can choose the wrong magnetic order, or give one to a crystal that really has none."], "caution": "Some of these results are doubtful; see the notes after them.", "values": {"neel_temperature_K": null, "mean_field_temperature_K": null, "curie_weiss_temperature_K": -155, "model_keeps_the_order": false, "magnon_bandwidth_meV": null, "mean_spins_with_what_they_induce_μB": {"Re": 3.0}, "chief_couplings": [{"pair": "Re–Re", "distance_Å": 6.87, "neighbours": 6, "spins": "67% opposed", "J_meV": -5.76}, {"pair": "Re–Re", "distance_Å": 7.11, "neighbours": 6, "spins": "67% opposed", "J_meV": -0.91}]}, "structure": {"cell": {"a": 6.871, "c": 17.711}, "sites": [["Ag", "6c", 0, 0, 0.3051], ["Re", "3a", 0, 0, 0], ["Br", "18f", 0.0317, 0.3127, 0.083]], "relaxed_in": "r²SCAN+rVV10", "starting_structure": "a calculated one, made by putting other elements into a structure from the Materials Project or the Crystallography Open Database and relaxing it with the learned potential PET-OMat"}, "ground_state": {"method": "r²SCAN+rVV10", "program": "dft", "energy_above_hull_meV_per_atom": 0, "magnetic_order": "antiferromagnetic"}, "notes_on_the_results": {"notes": ["They are fitted to E = −Σ J e·e over pairs of unit vectors, so a positive J favours parallel spins. There are 2 couplings, out to 7.1 Å, which take in those of longer bonds. The fit misses the energies by 0.16 meV per spin, where those energies span 27 meV per spin.", "All of one atom's couplings add up to: Re +13.3 meV. In such a sum each counts as positive where it favours this order. In the model, parallel spins lie 27 meV per spin above this order, with the structure held.", "Cooled in UppASD, the model ends in a spiral or canted state, 2.0 meV per spin below this order. That gain is 23.4% of the cooled state's energy. In that state the Re–Re pairs at 6.87 Å that are parallel in this order have a mean cosine of −0.50, and the Re–Re pairs at 6.87 Å that are opposed in this order have a mean cosine of −0.50.", "In a classical Monte Carlo (UppASD) the cooled state orders at 22 K, against 67 K in mean field. Since that state isn't the collinear order that was calculated, neither of its temperatures is given as a value. Many other orders have almost the same energy, and the order in which the simulated sample began may only be frozen in, so the Monte Carlo's figure is an upper bound.", "The remaining notes are on the crystal's structure and ground state.", "The crystal's relaxation moved far from the starting structure.", "A non-collinear magnetic order, of which none was calculated, is likely to be lower.", "In its magnetic order, a distortion shifts atoms by up to 0.01 Å, which is averaged out in the structure that is given."]}, "run_times": {"this_property": ["r²SCAN+rVV10 single point, 8 runs (spin-polarised): from 6 s (18 atoms, 24 k-points) to 23 s (36 atoms, 12 k-points) on 16 vCPUs, summing to 1.7 min.", "r²SCAN+rVV10 single point, 2 runs (18 atoms, 25 k-points, spin-polarised): 15 to 16 s each on 4 vCPUs (Intel Xeon).", "UppASD, classical Heisenberg Monte Carlo temperature scan with the model's ground state (2 spins and 12 couplings per cell, supercells of some thousands of spins): 2.2 min on 16 vCPUs (AMD EPYC).", "Together these used 65 vCPU-minutes."]}}